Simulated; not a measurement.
{"formula": "La2S3", "space_group": "Pnma", "property": "point defect", "of": {"defect": "interstitial S"}, "method": {"name": "HSE06 supercell at one k-point, with the atoms held where r²SCAN+rVV10 left them after a search in PBEsol, and corrected for its size", "program": "VASP 6.6.1, with our DFT code for the band gap and the permittivities, and pydefect 0.10.1 for the correction"}, "notes": ["Charges from +2 to −2 were calculated, in a supercell of 80 atoms whose images lie 11.2 Å apart. There, at one mean-value k-point, away from Γ, VASP relaxed 20 defect structures with PBEsol, and then, with r²SCAN+rVV10, the best at each charge that the defect held. A relaxation stops, often at its first step in the second functional, once it is predicted to gain under 4 meV more in the first or 8 meV in the second, and that gain is counted. One that runs out of steps may have up to 50 meV left. The size correction (after Kumagai and Oba) uses a static permittivity of 18 to 20 by axis.", "VASP then ran HSE06 on six of the defect's structures and on the perfect cell, with the atoms held. Those are the states that were stable in r²SCAN or might become so, and the hybrid hasn't tested any other charge. The valence-band top is the perfect cell's highest level, moved by r²SCAN's step from its k-point to the true top, and the gap of 1.7 eV is HSE06's by our DFT code.", "Only its likeliest places were calculated, so a lower one may have been missed. Only the nearest neighbours are listed, so longer bonds may be left out.", "The remaining notes are on the crystal's structure and ground state.", "The gap in r²SCAN+rVV10 is typically 20 to 30% too narrow, by our tests."], "caution": "The crystal's structure or ground state is in some doubt; see the notes after the results.", "values": {"host_band_gap_eV": 1.73, "stable_charges": [2, 0, -2], "transition_levels": [{"charges": "+2/0", "above_valence_band_eV": 0.67, "below_conduction_band_eV": 1.06}, {"charges": "0/-2", "above_valence_band_eV": 1.69, "below_conduction_band_eV": 0.04}]}, "structure": {"cell": {"a": 7.587, "b": 4.15, "c": 15.844}, "sites": [["La", "4c", 0.145, 0.25, 0.2045], ["La", "4c", 0.2645, 0.25, 0.9558], ["S", "4c", 0.0103, 0.25, 0.3903], ["S", "4c", 0.1462, 0.25, 0.7802], ["S", "4c", 0.3714, 0.25, 0.567]], "relaxed_in": "r²SCAN+rVV10", "starting_structure": "a measured one from the Crystallography Open Database"}, "ground_state": {"method": "r²SCAN+rVV10", "program": "our DFT code", "energy_above_hull_meV_per_atom": 0, "magnetic_order": "none"}, "notes_on_the_results": {"notes": ["As the Fermi level rises through the gap, the defect's charge goes from +2 to 0, then −2. (+2/0) lies 0.67 eV above the valence-band top and 1.06 eV below the conduction-band bottom. It takes more than one electron at once (negative U), and there the charge +1 lies 0.51 eV higher. (0/−2) lies 1.69 eV above the valence-band top and 0.04 eV below the conduction-band bottom. It takes more than one electron at once (negative U), and there the charge −1 lies 0.41 eV higher.", "Counting from the valence-band top, the study from r²SCAN+rVV10's energies, in the same gap, has (+2/0) at 0.63 eV; (0/−2) at 1.58 eV.", "At a charge of −2, it has 4 La at 2.64 to 2.75 Å and 3 S at 2.87 to 2.95 Å. At a charge of 0, it has 1 S at 2.06 Å, and one S atom has moved 0.9 Å away from it. At a charge of +2, it has 2 S at 2.09 to 2.16 Å, and one La atom has moved 1.0 Å away from it.", "Much of the conduction-band bottom lies on La, whose 4f levels r²SCAN+rVV10 misplaces, so the defect's levels are less sure than usual. That near the conduction-band bottom, and at so high a charge, (0/−2) may not lie in the gap at all, given the error of the correction for the cell's size.", "The remaining notes are on the crystal's structure and ground state.", "Learned potentials relaxed some other structures of this formula and put them higher, and DFT didn't calculate them, so one may still be lower."], "on_the_method": {"known_error": "This sort of defect wasn't checked systematically, but donors' levels deeper than 0.1 eV were 0.3 eV from measured ones on average, and anion vacancies' 0.5 eV."}}, "run_times": {"this_property": ["Our DFT code, r²SCAN single point, 2 runs (20 atoms): 29 s (24 k-points) and 52 s (80 k-points) on 4 vCPUs (AMD EPYC).", "Our DFT code, r²SCAN single point with band energies (20 atoms, 24 k-points, bands at 44 k-points): 15 s on 16 vCPUs (AMD EPYC).", "Our DFT code, r²SCAN single point with band energies (20 atoms, 24 k-points, bands at 4 k-points): 21 s on 4 vCPUs (AMD EPYC).", "Our DFT code, HSE06 single point with band energies (20 atoms, 30 k-points, bands at 1 k-point): 2.1 min on 32 vCPUs (AMD EPYC).", "Our DFT code, r²SCAN single point with band energies (20 atoms, 40 k-points, bands at 4 k-points): 22 s on 4 vCPUs (AMD EPYC).", "Our DFT code, r²SCAN DFPT Γ-point phonons, permittivity and Born charges with their ground state (20 atoms, 40 k-points, further k-points of its own for the field's response): 1.7 min on 16 vCPUs (AMD EPYC).", "pydefect, finite-size charge corrections, 33 runs: 2 to 8 s each on 4 vCPUs, summing to 91 s.", "Its runs, timed or not, include those on the perfect crystal, and the semilocal search for the defect's structures."]}}